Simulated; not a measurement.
{"formula": "Ca4Au5Ge2", "space_group": "P2/m", "property": "Bader charges", "method": {"name": "r²SCAN, with Bader's analysis of the density", "program": "our DFT code", "known_error": "In our tests on over 100 crystals, our DFT code's and VASP's mean charges of an element differed by 0.01 e in the median, and by about 0.3 e at most, in perchlorates, where our DFT code's match a calculation with all the electrons."}, "notes": ["Sites are numbered by element in the order of the structure's list, and are given only where an element's atoms differ by 0.05 e or more.", "A Bader charge is not an oxidation state: in a salt it's usually smaller, and in an alloy it also counts how the atoms share the space.", "Our own script averages the atoms' charges, and gives any maximum of the density on a bond between two like atoms of a non-metal or metalloid to those atoms.", "Electrons between the atoms, as in an electride, count as an atom's unless the density has a maximum there.", "The values leave out spin–orbit coupling."], "values": {"mean_charges_e": {"Ca": 1.43, "Au": -0.87, "Ge": -0.68}, "charges_of_unlike_sites_e": {"Au1": -0.73, "Au2": -0.89, "Au3": -0.92}, "mean_basin_volumes_Å3": {"Ca": 13.7, "Au": 28.9, "Ge": 24.3}}, "structure": {"cell": {"a": 7.045, "b": 4.158, "c": 8.493, "beta": 94.26}, "sites": [["Ca", "2m", 0.2488, 0, 0.5911], ["Ca", "2m", 0.2828, 0, 0.1229], ["Au", "1b", 0, 0.5, 0], ["Au", "2n", 0.0513, 0.5, 0.3345], ["Au", "2n", 0.3454, 0.5, 0.8602], ["Ge", "2n", 0.4248, 0.5, 0.3658]], "relaxed_in": "r²SCAN", "starting_structure": "a calculated one from the Alexandria database"}, "ground_state": {"method": "r²SCAN", "program": "our DFT code", "energy_above_hull_meV_per_atom": 91, "magnetic_order": "none"}, "run_times": {"this_property": ["Our DFT code, r²SCAN single point with Bader charges (11 atoms, 336 k-points): 15 s on 16 vCPUs (Intel Xeon)."]}}